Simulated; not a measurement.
{"formula": "NpI3", "space_group": "Cmcm", "property": "a calculation that gave no result", "of": {"calculation": "the phonons' Boltzmann equation", "settings": {"functional": "r2SCAN", "temperature": 300, "grain": 100}}, "method": {"name": "the phonons' Boltzmann equation, for the crystal as relaxed in r²SCAN+rVV10", "program": "dft"}, "notes": ["The remaining notes are on the crystal's structure and ground state.", "A partly filled 5f shell has several states in r²SCAN, and a calculation can end in one that is up to 0.1 eV per atom above the lowest, with another gap and another ranking of the magnetic orders.", "The ground state's moments on neptunium are the spins alone, without the orbital moments that spin–orbit coupling brings. The real moments on neptunium, and their order, may be quite different, or they may vanish.", "r²SCAN puts the filled 5f levels of neptunium too high and the empty ones too low, so the real gap may be much wider than r²SCAN's, as it was by 1.5 to 2 eV in our tests of three dioxides.", "With spin–orbit coupling a gap in r²SCAN+rVV10 is usually too narrow, so it needn't be nearer the real one than the gap without.", "r²SCAN+rVV10 can choose the wrong magnetic order, or give one to a crystal that really has none."], "caution": "The crystal's structure or ground state is in some doubt; see the notes after the results.", "structure": {"cell": {"a": 4.316, "b": 14.059, "c": 9.961}, "sites": [["Np", "4c", 0, 0.2406, 0.25], ["I", "4c", 0, 0.5789, 0.25], ["I", "8f", 0, 0.146, 0.5659]], "relaxed_in": "r²SCAN+rVV10", "starting_structure": "a calculated one from the Materials Project"}, "ground_state": {"method": "r²SCAN+rVV10", "program": "dft", "energy_above_hull_meV_per_atom": 0, "magnetic_order": "antiferromagnetic"}, "notes_on_the_results": {"notes": ["It was stopped before it finished.", "The remaining notes are on the crystal's structure and ground state.", "In its magnetic order, a distortion strains the crystal by up to 0.2% and shifts atoms by up to 0.01 Å, which is averaged out in the structure that is given.", "The ground state's band edges weren't searched for again with spin–orbit coupling, so its gap with that may be too wide."]}, "run_times": {"this_calculation": ["Drawing of randomly displaced supercells: 2 s on 4 vCPUs (AMD EPYC).", "PBEsol+U single point, 4 runs (16 atoms, spin-polarised): from 15 s (12 k-points, light settings) to 73 s (24 k-points) on 4 vCPUs (AMD EPYC), summing to 2.4 min.", "PBEsol+U single point (16 atoms, 24 k-points, spin-polarised): 2.2 min on 16 vCPUs (AMD EPYC).", "r²SCAN+rVV10 single point, with its SCF unconverged, 8 runs (spin-polarised): from 17 min (48 atoms, 4 k-points) to 76 min (48 atoms, 18 k-points) on 16 vCPUs (AMD EPYC), summing to 8.3 h.", "r²SCAN+rVV10 single point, with its SCF unconverged, 9 runs (spin-polarised): from 55 min (80 atoms, 2×2×2 k-mesh) to 11 h (80 atoms, 16 k-points) on 32 vCPUs (AMD EPYC), summing to 29 h.", "PBEsol+U search for the lowest filling of the orbitals, 2 runs (16 atoms, 12 k-points, spin-polarised, light settings): 45 s to 4.3 min each on 4 vCPUs (AMD EPYC).", "r²SCAN+rVV10 single point, 4 runs (48 atoms, spin-polarised): from 17 min (4 k-points) to 67 min (18 k-points) on 16 vCPUs (AMD EPYC), summing to 3.5 h.", "r²SCAN+rVV10 single point, 8 runs (spin-polarised): from 47 min (80 atoms, 2×2×2 k-mesh) to 12 h (80 atoms, 16 k-points) on 32 vCPUs, summing to 20 h.", "PBEsol+U relaxation, 2 runs (16 atoms, spin-polarised): 92 s (80 k-points, 2 steps) and 2.9 min (24 k-points, 11 steps) on 16 vCPUs (AMD EPYC).", "PBEsol+U single point with band energies, 3 runs (16 atoms, 80 k-points, spin-polarised): from 34 s (bands at 11 k-points) to 59 s (bands at 63 k-points) on 16 vCPUs (AMD EPYC), summing to 2.3 min.", "PBEsol+U DFPT permittivity and Born charges with their ground state (16 atoms, 40 k-points, 192-point k-mesh for the field's response in a reduced basis, spin-polarised): 14 min on 32 vCPUs (Intel Xeon).", "r²SCAN+rVV10 single point, out of memory, 5 runs (80 atoms, spin-polarised): from 2 s to 4 s (both of those: 2×2×2 k-mesh) on 32 vCPUs (AMD EPYC), summing to 14 s.", "Together these used 1768 vCPU-hours."]}}